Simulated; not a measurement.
{"material": "amorphous Si₂Y₂O₇ on InP", "family": "amorphous oxides melted in DFT on cubic channels", "design": {"channel": "InP", "host": "Y", "guest": "Si", "share": 0.5, "nitrogen": 0}, "what": "band alignment of amorphous Si₂Y₂O₇ and InP(001), as the mean of 4 stacks", "method": "A stack is periodic, with two abrupt interfaces on InP(001), and has no native oxide, interlayer, hydrogen or fixed charge. Both of the channel's faces end in In. The insulator has just enough extra anions to take the electrons of the faces' cut bonds. The insulator was first melted and quenched between the faces by the learned potential PET-MAD. It was melted again by Langevin dynamics in r²SCAN (420 eV, Γ point, steps of 3 fs, every mass set to 25 u), for 3.6 ps at 4500 K, and cooled over 8.1 ps. The channel was held as the potential had left it, and its outer three planes were freed below 1100 K. Then r²SCAN relaxed it for up to about eight steps at one k-point, with the channel's inner planes held, and lined up the two sides by the potentials at their atoms. The insulator's edges are medians over 6 cells of the glass alone, which PET-MAD quenched and r²SCAN relaxed. They are from PBE0 with 1/ε∞ of exact exchange, in one snapshot of PET-MAD's zero-point and 300 K vibrations. The channel's edges are HSE06's at r²SCAN's lattice, with the valence edge raised as spin–orbit coupling raises r²SCAN's. The code is our DFT code, but for the channel's lattice and spin–orbit shift and the glass's ε∞, which are VASP's. The optical permittivity is from r²SCAN in VASP.", "check_against_measurements": {"summary": "This method failed its check, on eight pairs whose measured values were already known, all by internal photoemission in one group. The insulator's conduction edge over the channel's valence edge was 0.46 eV off about its mean miss (root mean square), where 0.35 was asked. The same stacks gave about 0.6 without the DFT melt, and one value for every pair would give 0.22. The edge lay 0.4 eV too low on silicon, on average, with ZrO₂'s 0.9 eV too low, and 0.4 eV too high on Ge and GaAs. Barriers for holes weren't scored. The channel's gap, which the barrier for electrons subtracts, is unchecked, as are the density, the permittivity and the bonds.", "properties": {}}, "caveats": ["The channel's faces keep much of the shape that the potential gave them. In trials, about three quarters of silicon's bonds to the insulator outlasted the DFT melt, and a third of Ge's and GaAs's. A silica-rich glass may melt only in part, as half or more of a silica layer's bonds outlasted it too.", "A stack has a gap if r²SCAN gives it over 0.3 eV at its one k-point. The others are averaged in, and the mean is unsound if they are the majority.", "By our own rule, a cell is partly crystallised if its cations' strongest Bragg peak is over half a perfect crystal's. Glassy ones have 0.15 to 0.4 of it, and some lie between.", "The hybrid's gaps of these glasses can miss those of real films by about 2 eV either way. Silica's is 9.9 eV against a measured 8.9 (Afanas'ev and Stesmans, 2000)."], "percent_of_stacks_with_a_gap": 100.0, "channel_gap_ev": 1.329, "values": {"electron_barrier_ev": 2.939, "hole_barrier_ev": 3.028, "insulator_gap_ev": 7.296, "density_g_cm3": 3.715, "optical_permittivity": 2.924}, "standard_errors_of_sampling": {"electron_barrier_ev": 0.189, "hole_barrier_ev": 0.198, "insulator_gap_ev": 0.095, "density_g_cm3": 0.032, "optical_permittivity": 0.026}, "standard_deviation_between_stacks_ev": 0.365, "with_the_glass_edges_from": {"r2scan": {"electron_barrier_ev": 2.125, "hole_barrier_ev": 1.375}, "hse06": {"electron_barrier_ev": 2.415, "hole_barrier_ev": 2.145}, "dielectric_dependent_pbe0_at_rest": {"electron_barrier_ev": 3.032, "hole_barrier_ev": 3.166}}, "partly_crystallised_but_counted_with_the_rest": {"stacks": "0 of 4", "cells_of_the_glass": "0 of 6"}, "without_the_dft_melt": {"electron_barrier_ev": 2.983, "hole_barrier_ev": 2.983}, "definitions": "The barrier for holes is the channel's valence edge less the insulator's, and that for electrons is the insulator's conduction edge less the channel's. By our own rule, the glass's valence edge passes over one filled level for every 20 anions, which in oxides usually puts it 0.2 to 0.7 eV under the highest, and with nitrogen can put it further. Its conduction edge passes over up to as many empty levels that are spread over fewer than ten atoms.", "run_times": ["r²SCAN and HSE06 on the channel's crystal in our DFT code (8 atoms): 28 s on 16 vCPUs (AMD EPYC).", "melt, quench and vibrations of the glass with PET-MAD, 6 runs (110 atoms): 1,613 to 2,934 s each on 4 vCPUs (AMD EPYC).", "r²SCAN relaxation of the glass in our DFT code, 6 runs (110 atoms): 93 to 789 s each on 16 vCPUs (AMD EPYC, Intel Xeon).", "levels of the glass in our DFT code, once with HSE06 and twice with dielectric-dependent PBE0, 6 runs (110 atoms): 239 to 396 s each on 16 vCPUs (AMD EPYC, Intel Xeon).", "melt and quench of the insulator on the channel with PET-MAD, 4 runs (243 atoms): 764 to 1,536 s each on 16 vCPUs (AMD EPYC, Intel Xeon).", "r²SCAN dynamics of the stack in our DFT code, 156 runs (243 atoms): 695 to 3,240 s each on 16 vCPUs (AMD EPYC, Intel Xeon).", "r²SCAN relaxation of the stack in our DFT code, 8 runs (243 atoms): 245 to 549 s each on 16 vCPUs (AMD EPYC, Intel Xeon)."]}